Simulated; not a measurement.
{"formula": "SrSO4", "space_group": "Pnma", "property": "relaxed structure and ground state", "method": {"name": "revPBE+D3", "program": "dft", "in_general": "The crystal is relaxed with density functional theory in a plane-wave PAW code, using revPBE+D3, with spin. That is revPBE, a GGA functional, with the D3(BJ) correction for dispersion forces. DFT starts from a learned potential's guess (PET-MAD or PET-OMat) where that lies near the starting structure, and from the starting structure too where the guess goes far. A few collinear magnetic orders are tried wherever a moment survives, and the relaxation keeps the starting symmetry unless such an order lowers it. All this is at 0 K, for perfectly ordered crystals, without zero-point energy, spin–orbit coupling or a Hubbard U."}, "structure": {"cell": {"a": 8.384, "b": 5.415, "c": 6.931}, "sites": [["Sr", "4c", 0.1835, 0.25, 0.1588], ["S", "4c", 0.0619, 0.25, 0.6829], ["O", "4c", 0.1962, 0.25, 0.5415], ["O", "4c", 0.4041, 0.25, 0.9119], ["O", "8d", 0.0767, 0.025, 0.81]], "relaxed_in": "revPBE+D3", "starting_structure": "a measured one from the Crystallography Open Database", "before_relaxation": {"space_group": "Pnma", "cell": {"a": 8.355, "b": 5.346, "c": 6.867}, "sites": [["Sr", "4c", 0.1839, 0.25, 0.1582], ["S", "4c", 0.062, 0.25, 0.685], ["O", "4c", 0.1929, 0.25, 0.5418], ["O", "4c", 0.4048, 0.25, 0.9077], ["O", "8d", 0.0778, 0.0256, 0.8107]]}}, "values": {"volume_Å3_per_atom": 13.11, "density_g_per_cm3": 3.88, "formation_energy_eV_per_atom": -2.236, "band_gap_eV": 6.21, "least_direct_gap_eV": 6.28, "magnetic_order": "none"}, "measured": ["Measured at an unlisted temperature: a = 8.355 Å, b = 5.346 Å and c = 6.867 Å (Jacobsen et al., The Canadian Mineralogist 36, 1053, 1998; COD 9004483). The relaxed volume is 2.6% larger. In the measured cell, the relaxed fractional coordinates put every atom within 0.03 Å of its measured place."], "notes_on_the_results": {"notes": ["Relaxed SrSO₄: space group Pnma, 24 atoms in the primitive cell, 13.11 Å³ per atom, 3.88 g/cm³", "Neighbours: Sr has 10 O at 2.52 to 3.00 Å [2 more O at 3.31 Å]. S has 4 O (1 at 1.48, 1 at 1.49 and 2 at 1.51 Å). O1 has 1 S at 1.49 Å and 3 Sr (1 at 2.65 and 2 at 3.00 Å). O2 has 1 S at 1.48 Å and 1 Sr at 2.52 Å. O3 has 1 S at 1.51 Å and 3 Sr (1 at 2.65, 1 at 2.71 and 1 at 2.85 Å).", "Formation energy: −2.236 eV per atom, from fcc Sr (space group Fm-3m), orthorhombic S₈ (space group Fddd) and O₂ molecules.", "Magnetism: no moments survive from a start with parallel spins.", "Band gap (revPBE+D3): 6.21 eV, indirect, from a point near k = (0, 0, 0.3) to Γ. At their nearest, the two edges' k-points lie 0.27 Å⁻¹ apart. The least direct gap is 6.28 eV, at Γ. Here k is in the reciprocal axes of the conventional cell."]}, "run_times": {"this_calculation": ["revPBE+D3 single point, 2 runs (24 atoms): 10 s (120 k-points) and 40 s (36 k-points, spin-polarised) on 4 vCPUs (Intel Xeon).", "revPBE+D3 relaxation (24 atoms, 36 k-points, 8 steps): 38 s on 4 vCPUs (Intel Xeon).", "revPBE+D3 single point with band energies (24 atoms, 36 k-points, bands at 73 k-points): 12 s on 16 vCPUs (Intel Xeon).", "revPBE+D3 single point with band energies (24 atoms, 36 k-points, bands at 21 k-points): 36 s on 4 vCPUs (Intel Xeon).", "s-dftd3, D3 dispersion energies at several volumes (24 atoms): 1 s on 4 vCPUs (AMD EPYC).", "Together these used 12 vCPU-minutes."]}}